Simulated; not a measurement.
{"formula": "Nd(IO3)3", "space_group": "P2_1/c", "property": "point defect", "of": {"defect": "N on O's site", "site": ["O", "4e", 0.3595, 0.0859, 0.9471]}, "method": {"name": "HSE06 supercell at one k-point, with the atoms held where r²SCAN left them after a search in PBEsol, and corrected for its size", "program": "VASP 6.6.1, with our DFT code for the band gap and the permittivities, and pydefect 0.10.1 for the correction", "known_error": "Only two deep acceptors' levels were checked, which were 0.06 and 0.13 eV deeper than measured; it binds localised holes less deeply than our study in r²SCAN, by up to 2 eV in the widest gaps."}, "notes": ["The remaining notes are on the crystal's structure and ground state.", "Nd is calculated as trivalent, with its 4f electrons held in the core, so their moment and levels are left out. Its PAW file is pslibrary's, regenerated with an added f projector that was set by agreement with VASP.", "The gap in r²SCAN is usually too narrow, but the 4f levels that are left out, above all Pr's and Tb's, can really lie inside a wide gap, and make the real one narrower still.", "The ground state's values with spin–orbit coupling are our DFT code's without it, plus the changes that VASP finds in r²SCAN, since our DFT code can't add it with our PAW files that hold 4f electrons in the core."], "caution": "Some of these results are doubtful; see the notes after them.", "values": {"host_band_gap_eV": 4.91, "stable_charges": [3, 1, 0, -1], "further_charges_may_be_stable": true, "transition_levels": [{"charges": "+3/+1", "above_valence_band_eV": 1.74, "below_conduction_band_eV": 3.16}, {"charges": "+1/0", "above_valence_band_eV": 1.9, "below_conduction_band_eV": 3.01}, {"charges": "0/-1", "above_valence_band_eV": 2.03, "below_conduction_band_eV": 2.88}]}, "structure": {"cell": {"a": 8.866, "b": 5.947, "c": 16.839, "beta": 114.56}, "sites": [["Nd", "4e", 0.1396, 0.2313, 0.0996], ["I", "4e", 0.0703, 0.1863, 0.3507], ["I", "4e", 0.3591, 0.6393, 0.5225], ["I", "4e", 0.4168, 0.5916, 0.801], ["O", "4e", 0.0609, 0.0528, 0.703], ["O", "4e", 0.0931, 0.0894, 0.458], ["O", "4e", 0.0952, 0.609, 0.67], ["O", "4e", 0.1349, 0.5975, 0.4911], ["O", "4e", 0.3338, 0.5892, 0.8829], ["O", "4e", 0.3428, 0.1834, 0.2548], ["O", "4e", 0.3595, 0.0859, 0.9471], ["O", "4e", 0.3702, 0.5003, 0.1329], ["O", "4e", 0.4028, 0.0304, 0.1194]], "relaxed_in": "r²SCAN", "starting_structure": "a calculated one from the Materials Project"}, "ground_state": {"method": "r²SCAN", "program": "our DFT code", "energy_above_hull_meV_per_atom": 0, "magnetic_order_without_4f_moments": "none"}, "notes_on_the_results": {"notes": ["Charges from +3 to −1 were calculated, in a supercell of 104 atoms whose images lie 10.7 Å apart. There, at one mean-value k-point, away from Γ, VASP relaxed 18 defect structures with PBEsol, and then, with r²SCAN, the best at each charge that the defect held. A relaxation stops, often at its first step in the second functional, once it is predicted to gain under 4 meV more in the first or 8 meV in the second, and that gain is counted. One that runs out of steps may have up to 50 meV left. The size correction (after Kumagai and Oba) uses a static permittivity of 8.8 to 15.2 by axis. Of three sites it is on the one that is lowest at a charge of −1, by 0.22 and 0.23 eV in PBEsol. Its other charges were started only there, and on another site its levels may differ. Of the nine sites that O has, only three were calculated.", "VASP then ran HSE06 on six of the defect's structures and on the perfect cell, with the atoms held. Those are the states that were stable in r²SCAN or might become so, and the hybrid hasn't tested any other charge. The valence-band top is the perfect cell's highest level, moved by r²SCAN's step from its k-point to the true top, and the gap of 4.9 eV is HSE06's by our DFT code. These values leave out spin–orbit coupling, which narrows the ground state's gap by 0.09 eV. The 4f electrons of Nd are held in the core, so any band edge, level or trapping that they would bring is left out.", "As the Fermi level rises through the gap, the defect's charge goes from +3 to +1, then 0, then −1. (+3/+1) lies 1.74 eV above the valence-band top and 3.16 eV below the conduction-band bottom. It takes more than one electron at once (negative U), and there the charge +2 lies 0.33 eV higher. (+1/0) lies 1.90 eV above the valence-band top and 3.01 eV below the conduction-band bottom. (0/−1) lies 2.03 eV above the valence-band top and 2.88 eV below the conduction-band bottom.", "Counting from the valence-band top, the study from r²SCAN's energies, in the same gap, has (+3/+1) at 1.82 eV; (+1/0) unsettled at 1.83 eV; (0/−1) at 2.04 eV. That study's energy at a charge of 0 isn't plain r²SCAN's, whose self-interaction tends to spread a carrier. The trapped hole's energy is taken from its orbital, as calculated in the same structure without that carrier.", "At a charge of −1, it has 2 I at 1.88 to 2.15 Å, where O had 1 I at 1.85 Å. At a charge of 0, with one unpaired electron and 78% of the atoms' spin on one N, it has 2 I at 1.96 to 2.26 Å, where O had 2 I at 1.85 to 2.35 Å. At a charge of +1, it has 1 O at 1.46 Å and 1 I at 2.03 Å, where O had 1 I at 1.85 Å, and one O atom has moved 1.3 Å towards the defect's site. At a charge of +3, it has 1 O at 1.15 Å, where O had 1 I at 1.85 Å (of which 1 I is now 2.29 Å away), and lies 1.5 Å off the site, and 2 I atoms have moved 1.0 to 1.2 Å away from the defect's site.", "At a charge of +3, HSE06 leaves a force of 1.2 eV/Å, net of any in the perfect cell, on an atom, so that state might gain up to some tenths of an eV by relaxing. With self-interaction taken out, the study in r²SCAN traps a hole 2.04 eV from the valence-band top, at a charge of 0. Methods can differ by half an eV or more on such a carrier, even on one structure.", "No charge more positive than +3 was calculated, though it may reach one, so a level may be missing. Only the nearest neighbours are listed, so longer bonds may be left out.", "The charge 0 is stable by only 0.06 eV, which is within this method's error, so it may not be stable at all. HSE06 often makes so wide a gap too narrow, by a few tenths of an eV or, in the widest, by over 2 eV, so levels may lie further from one edge or both than is given, and one just inside the true gap may be missed."]}, "run_times": {"this_property": ["Our DFT code, r²SCAN single point (52 atoms, 12 k-points): 10 s on 16 vCPUs (AMD EPYC).", "Our DFT code, HSE06 single point with band energies (52 atoms, 8 k-points, bands at 2 k-points): 5.0 min on 32 vCPUs (Intel Xeon).", "Our DFT code, r²SCAN single point with band energies (52 atoms, 30 k-points, bands at 4 k-points): 18 s on 16 vCPUs (Intel Xeon).", "Our DFT code, r²SCAN DFPT Γ-point phonons, permittivity and Born charges with their ground state (52 atoms, 12 k-points, 48-point k-mesh for the field's response in a reduced basis): 86 min on 16 vCPUs (AMD EPYC).", "pydefect, finite-size charge corrections, 30 runs: 2 to 4 s each on 4 vCPUs (AMD EPYC), summing to 76 s.", "Its runs, timed or not, include those on the perfect crystal, and the semilocal search for the defect's structures."]}}